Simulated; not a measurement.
{"formula": "CeScSi", "space_group": "I4/mmm", "property": "a calculation that gave no result", "of": {"calculation": "magnetocrystalline anisotropy", "settings": {"functional": "r2SCAN", "self-consistent": false}}, "method": {"name": "magnetocrystalline anisotropy, for the crystal as relaxed in r²SCAN", "program": "dft"}, "notes": ["The remaining notes are on the crystal's structure and ground state.", "r²SCAN leaves the 4f electron of trivalent Ce at the Fermi level, which can make an insulator a metal. A partly filled 4f shell has several states in r²SCAN, and a calculation can end in one that is up to 0.1 eV per atom above the lowest.", "r²SCAN can give a metal moments that are too large, or that the real one lacks, and can choose the wrong order."], "structure": {"cell": {"a": 4.307, "c": 16.01}, "sites": [["Ce", "4e", 0, 0, 0.1777], ["Sc", "4c", 0, 0.5, 0], ["Si", "4e", 0, 0, 0.3798]], "relaxed_in": "r²SCAN", "starting_structure": "a measured one from the Crystallography Open Database"}, "ground_state": {"method": "r²SCAN", "program": "dft", "energy_above_hull_meV_per_atom": 4, "magnetic_order": "ferromagnetic"}, "notes_on_the_results": {"notes": ["The anisotropy is not settled, since the spins' response to spin–orbit coupling could not be solved."]}, "run_times": {"this_calculation": ["r²SCAN single point with force-theorem magnetic anisotropy, stopped by an error (6 atoms, 243 k-points, spin-polarised): 19 s on 16 vCPUs (AMD EPYC)."]}}